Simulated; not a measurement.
{"formula": "CuP2Se", "space_group": "Pbca", "property": "point defect", "of": {"defect": "F on Se's site"}, "method": {"name": "r²SCAN+rVV10 supercell at one k-point, searched from several starting structures in PBEsol, corrected for its size, and set against HSE06's band edges", "program": "VASP 6.6.1, with our DFT code for the band edges and the permittivity, and pydefect 0.10.1 for the correction"}, "notes": ["Charges from +1 to −1 were calculated, in a supercell of 128 atoms whose images lie 12.9 Å apart. There, at one mean-value k-point, away from Γ, VASP relaxed eleven defect structures with PBEsol, and then, with r²SCAN+rVV10, the best at each charge that the defect held. A relaxation stops, often at its first step in the second functional, once it is predicted to gain under 4 meV more in the first or 8 meV in the second, and that gain is counted. One that runs out of steps may have up to 50 meV left. The size correction (after Kumagai and Oba) uses a static permittivity of 10.3 to 14.8 by axis.", "F₂ is taken as no richer than at 1000 K and 1 bar, and all else is at 0 K.", "Only the nearest neighbours are listed, so longer bonds may be left out.", "The remaining notes are on the crystal's structure and ground state.", "r²SCAN+rVV10 puts Cu's and Ag's filled d levels too high, so such a compound's gap is typically 0.6 to 1.1 eV too narrow, and can close."], "values": {"host_band_gap_eV": 1.46, "stable_charges": [1, -1], "transition_levels": [{"charges": "+1/-1", "above_valence_band_eV": 0.46, "below_conduction_band_eV": 1.0}], "formation_energy_with_fermi_level_at_valence_band_top_eV": {"+1": 1.43, "-1": 2.35}, "formation_energy_with_fermi_level_in_mid_gap_eV": 1.62, "growth_for_these_energies": {"favours_the_defect": "most", "chemical_potentials_from_elements_at_0_K_eV": {"F": -3.37, "Se": -0.18}, "in_equilibrium_with": ["solid Cu₃PSe₄ from the Materials Project", "solid CuP₂ from the Materials Project", "solid PF₅ from the Materials Project"]}}, "structure": {"cell": {"a": 5.596, "b": 6.492, "c": 16.638}, "sites": [["Cu", "8c", 0.1613, 0.0742, 0.1205], ["P", "8c", 0.1975, 0.7161, 0.4072], ["P", "8c", 0.1959, 0.52, 0.996], ["Se", "8c", 0.0095, 0.7447, 0.6807]], "relaxed_in": "r²SCAN+rVV10", "starting_structure": "a calculated one from the Materials Cloud three-dimensional crystals database, as copied in the data set Massive Atomic Diversity"}, "ground_state": {"method": "r²SCAN+rVV10", "program": "our DFT code", "energy_above_hull_meV_per_atom": 0, "magnetic_order": "none"}, "notes_on_the_results": {"notes": ["Aligned by the mean electrostatic potential, HSE06's valence-band top lies 0.44 eV below r²SCAN+rVV10's, and its conduction-band bottom 0.15 eV above r²SCAN+rVV10's, whose gap is 0.87 eV with the supercell's settings. Unless it is said below, a deep level stays put while those edges move, so its depth changes by that edge's shift.", "The level (+1/−1) takes more than one electron at once (negative U), and there the charge 0 lies 0.40 eV higher by a hydrogen-like estimate.", "At a charge of +1, it has 1 P at 1.62 Å, where Se had 1 P at 2.29 Å and 2 Cu at 2.40 to 2.45 Å (of which 2 Cu are now 3.10 to 3.19 Å away), and lies 0.8 Å off the site. At a charge of −1, it has 2 Cu at 1.97 to 2.01 Å, where Se had 1 P at 2.29 Å and 2 Cu at 2.40 to 2.45 Å (of which 1 P is now 2.99 Å away), and lies 0.9 Å off the site."], "on_the_method": {"known_error": "Twenty donors' levels were 0.15 eV from measured ones on average, but the seven deeper than 0.1 eV were 0.4 off and the worst 1.4; formation energies were 0.5 eV off for Schottky and Frenkel pairs, nearly all in halides, and a like calculation of neutral oxygen vacancies was 0.8 eV off."}}, "run_times": {"this_property": ["Our DFT code, r²SCAN single point (32 atoms, 18 k-points): 38 s on 4 vCPUs (Intel Xeon).", "Our DFT code, r²SCAN single point (32 atoms, 72 k-points): 14 s on 16 vCPUs (AMD EPYC).", "Our DFT code, r²SCAN single point with band energies, 3 runs (32 atoms, 40 k-points): from 19 s (bands at 23 k-points) to 37 s (bands at 79 k-points) on 16 vCPUs (AMD EPYC), summing to 80 s.", "Our DFT code, HSE06 single point with band energies (32 atoms, 30 k-points, bands at 4 k-points): 69 min on 32 vCPUs (AMD EPYC).", "Our DFT code, r²SCAN single point with band energies (32 atoms, 36 k-points, bands at 4 k-points): 17 s on 16 vCPUs (AMD EPYC).", "Our DFT code, r²SCAN DFPT Γ-point phonons, permittivity and Born charges with their ground state (32 atoms, 40 k-points, further k-points of its own for the field's response): 4.0 min on 16 vCPUs (AMD EPYC).", "pydefect, finite-size charge corrections, 10 runs: 2 s each on 4 vCPUs (AMD EPYC), summing to 20 s.", "Its runs, timed or not, include those on the perfect crystal, and any on an element, but not those behind its hull of competing phases."]}}